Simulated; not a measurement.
{"material": "amorphous Dy₀.₇Hf₀.₃O₁.₆₅ on monolayer MoS₂", "family": "amorphous insulators on monolayer channels", "design": {"channel": "MoS2", "host": "Dy", "guest": "Hf", "share": 0.3, "nitrogen": 0}, "what": "one periodic stack of amorphous Dy₀.₇Hf₀.₃O₁.₆₅ and monolayer MoS₂, with two interfaces", "formula": "Dy28Hf12Mo12H8O70S24", "method": "A stack is periodic, with one perfect trigonal prismatic sheet of 12 formula units between the two faces of a film of the insulator. The film was melted and quenched alone by the learned potential PET-MAD, with every mass set to 25 u, and four hydrogens on each face, which extra anions balance (two H₂O in an oxide). Restraints kept it within 21 Å, the anions apart, and each hydrogen on an anion near its face. That potential, with D3's dispersion, laid the sheet on the film and set the stack's height. Then r²SCAN+rVV10 relaxed its atoms for up to about eight steps at Γ, and r²SCAN at one other k-point lined up the sheet and the film's middle by the potentials at their atoms. The insulator's edges are medians over 6 cells of the glass alone, which PET-MAD quenched and r²SCAN relaxed. They are from PBE0 with 1/ε∞ of exact exchange, in one snapshot of PET-MAD's zero-point and 300 K vibrations. The sheet is cut from the 2H crystal, as r²SCAN+rVV10 relaxes that. Its edges are the free sheet's in HSE06, each moved as spin–orbit coupling moves r²SCAN's. The code is our DFT code, but for the crystal, the spin–orbit shifts and the glass's ε∞, which are VASP's.", "check_against_measurements": {"summary": "This method failed its check, against 20 barriers for holes by photoemission on MoS₂ and WS₂ of one or more layers. A change of insulator was 1.31 eV off (root mean square), where 0.5 was allowed and predicting no change gives 1.28. The values were 1.0 eV off, and the worst, one each of TiO₂ and ZnO, 2.5 eV. Three changes of channel on silica were 0.95 eV off, against 0.57. Six conduction edges by internal photoemission were from 0.4 eV too low to 1.4 eV too high. These figures are from before hydrogen was tethered to the anions in the melt. The channel's gap, which the barrier for electrons subtracts, is unchecked, as are the density, the permittivity and the bonds.", "properties": {}}, "known_limit": "Where our DFT code holds a lanthanide's 4f shell in the core, it uses pslibrary's PAW files with an added f projector. That projector was set by agreement with VASP, so a repeat in VASP isn't wholly independent.", "caveats": ["The barriers rest on the dipoles of the film's faces, which the potential and the assumed amount of hydrogen set, and the standard errors leave that out. The potential feels no long-range field, and nothing keeps a film unpolarised. So a stack's barriers are for the film's middle, between faces whose own can differ by 2 eV. An insulator that is grown on a sheet may meet it quite differently, and its screening of the sheet's gap isn't included.", "A stack has a gap if r²SCAN gives it over 0.3 eV at its one k-point. The others are averaged in, and the mean is unsound if they are the majority.", "The learned potential treated Dy as Y. DFT has Dy with its 4f shell in the core, so the edges leave out any 4f levels.", "By our own rule, a cell is partly crystallised if its cations' strongest Bragg peak is over half a perfect crystal's. Glassy ones have 0.15 to 0.4 of it, and some lie between.", "The hybrid's gaps of these glasses can miss those of real films by about 2 eV either way. Silica's is 9.9 eV against a measured 8.9 (Afanas'ev and Stesmans, 2000).", "The quick quench leaves defects in some films, such as molecules of water, or silicon with under four anions."], "this_stack": {"electron_barrier_ev": 2.975, "hole_barrier_ev": 0.806, "r2scan_gap_at_one_k_point_ev": 1.497}, "mean_of_all_stacks": {"electron_barrier_ev": 3.273, "hole_barrier_ev": 0.509, "percent_with_a_gap": 100.0}, "partly_crystallised": false, "strongest_bragg_peak_of_the_cations": 0.335, "closest_pair_across_without_hydrogen": {"atoms": "S–O", "angstrom": 2.79}, "hydrogens_on_no_anion": 0, "oxygens_with_two_or_more_hydrogens": 0, "quench_ps": 14.4, "structure_from_learned_potential": {"lattice_angstrom": [[11.0, 0.0, 0.0], [-5.5, 9.526, 0.0], [0.0, 0.0, 26.459]], "sites_fractional": [["Mo", 0.1656, 0.6734, 0.0569], ["S", 0.8308, 0.3401, 0.9978], ["S", 0.8304, 0.3417, 0.1149], ["Mo", 0.3311, 0.0062, 0.0569], ["S", 0.9988, 0.6728, 0.9986], ["S", 0.998, 0.6729, 0.1154], ["Mo", 0.1655, 0.1734, 0.0569], ["S", 0.83, 0.8397, 0.9986], ["S", 0.8311, 0.8401, 0.1158], ["Mo", 0.331, 0.5065, 0.057], ["S", 0.9981, 0.1732, 0.9983], ["S", 0.9987, 0.1736, 0.1151], ["Mo", 0.4974, 0.8397, 0.057], ["S", 0.1653, 0.507, 0.998], ["S", 0.1643, 0.5069, 0.1157], ["Mo", 0.4978, 0.3406, 0.0571], ["S", 0.165, 0.0067, 0.9982], ["S", 0.165, 0.0067, 0.1156], ["Mo", 0.664, 0.6729, 0.0572], ["S", 0.3314, 0.3402, 0.9983], ["S", 0.331, 0.3402, 0.1157], ["Mo", 0.8308, 0.0063, 0.057], ["S", 0.4978, 0.6732, 0.9984], ["S", 0.4974, 0.6735, 0.1158], ["Mo", 0.6643, 0.1737, 0.0567], ["S", 0.3317, 0.8402, 0.9983], ["S", 0.3312, 0.8402, 0.1157], ["Mo", 0.8302, 0.5067, 0.0566], ["S", 0.4973, 0.1736, 0.9982], ["S", 0.4977, 0.1735, 0.1157], ["Mo", 0.9979, 0.8399, 0.057], ["S", 0.6638, 0.5071, 0.9983], ["S", 0.6648, 0.5073, 0.1161], ["Mo", 0.9978, 0.3408, 0.0567], ["S", 0.6643, 0.0063, 0.9982], ["S", 0.6643, 0.0073, 0.1157], ["O", 0.3146, 0.3714, 0.8088], ["Hf", 0.2384, 0.1174, 0.5538], ["Dy", 0.2974, 0.4444, 0.5128], ["Dy", 0.9017, 0.4541, 0.5448], ["Hf", 0.9966, 0.7572, 0.6294], ["Dy", 0.8387, 0.3547, 0.2749], ["O", 0.2499, 0.0589, 0.4818], ["O", 0.5323, 0.0478, 0.4706], ["O", 0.4969, 0.6365, 0.5067], ["Dy", 0.5008, 0.2459, 0.4742], ["O", 0.0581, 0.3886, 0.517], ["O", 0.7721, 0.3284, 0.7169], ["O", 0.587, 0.6865, 0.6579], ["Dy", 0.2306, 0.1423, 0.7965], ["Hf", 0.74, 0.4323, 0.6611], ["O", 0.8229, 0.457, 0.864], ["O", 0.5396, 0.6452, 0.2971], ["O", 0.3329, 0.2515, 0.7175], ["O", 0.3643, 0.9269, 0.3392], ["Dy", 0.7044, 0.5603, 0.2898], ["Dy", 0.7505, 0.1367, 0.6774], ["O", 0.6864, 0.1475, 0.3197], ["Dy", 0.0991, 0.455, 0.3885], ["O", 0.3634, 0.7483, 0.6393], ["O", 0.6889, 0.3125, 0.5207], ["O", 0.8776, 0.8139, 0.7879], ["O", 0.9856, 0.0255, 0.4484], ["Dy", 0.4993, 0.7986, 0.7091], ["O", 0.597, 0.4578, 0.4533], ["O", 0.7953, 0.7495, 0.4492], ["Dy", 0.7692, 0.7469, 0.7086], ["Dy", 0.4958, 0.1791, 0.3266], ["O", 0.8938, 0.2446, 0.4229], ["O", 0.3864, 0.3111, 0.5338], ["O", 0.8914, 0.2769, 0.2143], ["O", 0.5154, 0.03, 0.7071], ["O", 0.4504, 0.5758, 0.7418], ["Dy", 0.5929, 0.8611, 0.4681], ["Dy", 0.3756, 0.0982, 0.6672], ["O", 0.9497, 0.1618, 0.6509], ["O", 0.0494, 0.0747, 0.7446], ["O", 0.0724, 0.1428, 0.5427], ["Dy", 0.7864, 0.5472, 0.4098], ["O", 0.2145, 0.4012, 0.6841], ["O", 0.406, 0.1575, 0.4003], ["O", 0.3316, 0.7596, 0.7656], ["O", 0.8908, 0.6066, 0.4943], ["O", 0.7151, 0.1332, 0.8058], ["O", 0.1339, 0.5776, 0.7066], ["O", 0.7802, 0.2966, 0.6164], ["Dy", 0.0833, 0.722, 0.3325], ["Hf", 0.152, 0.7566, 0.7409], ["Dy", 0.4433, 0.4515, 0.6634], ["O", 0.6341, 0.4996, 0.714], ["O", 0.3821, 0.0423, 0.5812], ["Hf", 0.2711, 0.8297, 0.5597], ["O", 0.7086, 0.9239, 0.3881], ["O", 0.5371, 0.3174, 0.6407], ["O", 0.9163, 0.5858, 0.2773], ["O", 0.6121, 0.3344, 0.2508], ["O", 0.7232, 0.9304, 0.7308], ["Dy", 0.0291, 0.839, 0.4815], ["O", 0.9443, 0.7851, 0.8928], ["Dy", 0.6891, 0.5965, 0.5181], ["Dy", 0.8778, 0.066, 0.7928], ["O", 0.9998, 0.6284, 0.7934], ["Dy", 0.2304, 0.4889, 0.765], ["O", 0.8219, 0.5736, 0.5993], ["Hf", 0.863, 0.6534, 0.8365], ["Hf", 0.1211, 0.1892, 0.6833], ["O", 0.6674, 0.9821, 0.6156], ["O", 0.4584, 0.8573, 0.5402], ["Hf", 0.8363, 0.1382, 0.3592], ["Hf", 0.5058, 0.4321, 0.7791], ["O", 0.83, 0.7124, 0.3477], ["Dy", 0.339, 0.9315, 0.4268], ["O", 0.2933, 0.1939, 0.3187], ["Hf", 0.2019, 0.5592, 0.6385], ["O", 0.7916, 0.0737, 0.5175], ["O", 0.9757, 0.3238, 0.3278], ["O", 0.1808, 0.8583, 0.6718], ["O", 0.9952, 0.5744, 0.392], ["O", 0.2049, 0.7891, 0.4907], ["Dy", 0.1893, 0.1358, 0.3975], ["Dy", 0.5333, 0.7435, 0.5857], ["O", 0.3318, 0.5129, 0.5958], ["O", 0.7413, 0.7973, 0.5537], ["Dy", 0.6214, 0.1045, 0.5535], ["O", 0.9129, 0.8728, 0.6468], ["Dy", 0.4423, 0.7797, 0.3401], ["Hf", 0.979, 0.194, 0.4822], ["O", 0.6681, 0.4065, 0.3449], ["O", 0.1077, 0.6365, 0.5919], ["O", 0.0898, 0.8879, 0.3959], ["O", 0.479, 0.2372, 0.799], ["O", 0.4179, 0.7766, 0.4186], ["O", 0.224, 0.6249, 0.3339], ["O", 0.973, 0.0643, 0.3489], ["Hf", 0.8704, 0.8809, 0.3891], ["Dy", 0.855, 0.3611, 0.7911], ["O", 0.1013, 0.8842, 0.5648], ["Dy", 0.8714, 0.9993, 0.5878], ["O", 0.0369, 0.0639, 0.8471], ["O", 0.2475, 0.9544, 0.7745], ["O", 0.183, 0.3223, 0.4385], ["O", 0.9121, 0.6484, 0.6938], ["O", 0.6608, 0.5634, 0.8222], ["O", 0.01, 0.3026, 0.7804], ["Dy", 0.4882, 0.0475, 0.7863], ["O", 0.2131, 0.1367, 0.6303], ["H", 0.2387, 0.1958, 0.2908], ["H", 0.5844, 0.3079, 0.2161], ["H", 0.9378, 0.2413, 0.1938], ["H", 0.4533, 0.5758, 0.2814], ["H", 0.7432, 0.4035, 0.8856], ["H", 0.9724, 0.8909, 0.7827], ["H", 0.9691, 0.7704, 0.9263], ["H", 0.0133, 0.993, 0.8728]]}, "structure_after_r2scan": {"lattice_angstrom": [[11.0, 0.0, 0.0], [-5.5, 9.526, 0.0], [0.0, 0.0, 26.459]], "sites_fractional": [["Mo", 0.1684, 0.7111, 0.0603], ["S", 0.8342, 0.3775, 0.0007], ["S", 0.8344, 0.3792, 0.119], ["Mo", 0.3344, 0.0443, 0.0602], ["S", 0.0021, 0.7112, 0.0015], ["S", 0.0006, 0.7107, 0.119], ["Mo", 0.168, 0.2112, 0.0597], ["S", 0.8344, 0.8783, 0.0011], ["S", 0.8345, 0.8778, 0.1191], ["Mo", 0.3342, 0.5444, 0.0601], ["S", 0.0007, 0.2113, 0.001], ["S", 0.0019, 0.2118, 0.1187], ["Mo", 0.5017, 0.8783, 0.0602], ["S", 0.1677, 0.5446, 0.0011], ["S", 0.1674, 0.544, 0.1193], ["Mo", 0.5011, 0.3781, 0.0599], ["S", 0.168, 0.0443, 0.0008], ["S", 0.1677, 0.0447, 0.119], ["Mo", 0.6679, 0.7114, 0.06], ["S", 0.3346, 0.3782, 0.0008], ["S", 0.3343, 0.3776, 0.1189], ["Mo", 0.8345, 0.0447, 0.0602], ["S", 0.5011, 0.7114, 0.0011], ["S", 0.5012, 0.7112, 0.1191], ["Mo", 0.6686, 0.2118, 0.0602], ["S", 0.3348, 0.8778, 0.0012], ["S", 0.3349, 0.878, 0.1193], ["Mo", 0.8339, 0.544, 0.0595], ["S", 0.5012, 0.2111, 0.0011], ["S", 0.5015, 0.2116, 0.1191], ["Mo", 0.0012, 0.8782, 0.0601], ["S", 0.6674, 0.5447, 0.0007], ["S", 0.6679, 0.5444, 0.119], ["Mo", 0.0005, 0.3781, 0.0601], ["S", 0.6682, 0.0448, 0.0011], ["S", 0.6686, 0.0454, 0.1194], ["O", 0.3192, 0.3647, 0.8089], ["Hf", 0.2337, 0.1022, 0.5538], ["Dy", 0.2971, 0.4314, 0.5108], ["Dy", 0.9002, 0.4402, 0.5433], ["Hf", 0.9889, 0.7402, 0.6292], ["Dy", 0.8314, 0.3432, 0.2789], ["O", 0.2464, 0.0459, 0.4817], ["O", 0.5321, 0.0373, 0.4704], ["O", 0.4961, 0.625, 0.5056], ["Dy", 0.496, 0.2328, 0.4752], ["O", 0.0565, 0.3732, 0.516], ["O", 0.7685, 0.3181, 0.7152], ["O", 0.5787, 0.6715, 0.6557], ["Dy", 0.232, 0.1363, 0.798], ["Hf", 0.7339, 0.4184, 0.6578], ["O", 0.8295, 0.4586, 0.8592], ["O", 0.5416, 0.6348, 0.2987], ["O", 0.3325, 0.2461, 0.7181], ["O", 0.3666, 0.9164, 0.34], ["Dy", 0.7018, 0.5469, 0.2917], ["Dy", 0.7494, 0.1273, 0.6762], ["O", 0.6845, 0.1328, 0.3203], ["Dy", 0.0981, 0.4346, 0.3859], ["O", 0.3589, 0.743, 0.633], ["O", 0.6877, 0.2995, 0.5194], ["O", 0.8947, 0.8138, 0.7802], ["O", 0.9837, 0.009, 0.4482], ["Dy", 0.4991, 0.793, 0.7044], ["O", 0.5928, 0.4441, 0.4531], ["O", 0.7948, 0.7337, 0.4498], ["Dy", 0.7563, 0.7242, 0.708], ["Dy", 0.4914, 0.1614, 0.3274], ["O", 0.8944, 0.2268, 0.421], ["O", 0.3808, 0.2972, 0.5343], ["O", 0.8652, 0.2669, 0.2092], ["O", 0.517, 0.0224, 0.7044], ["O", 0.4492, 0.5668, 0.7393], ["Dy", 0.5929, 0.8506, 0.4682], ["Dy", 0.3732, 0.0893, 0.6672], ["O", 0.946, 0.1448, 0.6523], ["O", 0.0541, 0.0641, 0.7449], ["O", 0.0665, 0.1243, 0.5425], ["Dy", 0.7856, 0.5315, 0.411], ["O", 0.2106, 0.391, 0.6829], ["O", 0.4041, 0.1438, 0.401], ["O", 0.3549, 0.7802, 0.7671], ["O", 0.8902, 0.5912, 0.4925], ["O", 0.722, 0.1284, 0.803], ["O", 0.1618, 0.5872, 0.7077], ["O", 0.7798, 0.2841, 0.615], ["Dy", 0.0792, 0.7054, 0.3342], ["Hf", 0.1698, 0.7607, 0.7422], ["Dy", 0.4363, 0.4376, 0.6602], ["O", 0.624, 0.4821, 0.7095], ["O", 0.3788, 0.0298, 0.5821], ["Hf", 0.2727, 0.8182, 0.5623], ["O", 0.7067, 0.9077, 0.3876], ["O", 0.5291, 0.3013, 0.6382], ["O", 0.9133, 0.5727, 0.2779], ["O", 0.6098, 0.3216, 0.2521], ["O", 0.7188, 0.9159, 0.7299], ["Dy", 0.0283, 0.8251, 0.4823], ["O", 0.9411, 0.7837, 0.8881], ["Dy", 0.6904, 0.5845, 0.5177], ["Dy", 0.8777, 0.0546, 0.7903], ["O", 0.0145, 0.6262, 0.7911], ["Dy", 0.2332, 0.477, 0.7642], ["O", 0.8148, 0.559, 0.5954], ["Hf", 0.8742, 0.6556, 0.8295], ["Hf", 0.1202, 0.18, 0.6837], ["O", 0.664, 0.9668, 0.6158], ["O", 0.4594, 0.8493, 0.5387], ["Hf", 0.8343, 0.1193, 0.3581], ["Hf", 0.506, 0.42, 0.7754], ["O", 0.8309, 0.6946, 0.3494], ["Dy", 0.3372, 0.9181, 0.4279], ["O", 0.2887, 0.1723, 0.3185], ["Hf", 0.2011, 0.5502, 0.6372], ["O", 0.7891, 0.06, 0.5171], ["O", 0.9744, 0.3032, 0.3245], ["O", 0.1743, 0.8464, 0.6728], ["O", 0.9886, 0.548, 0.3904], ["O", 0.2053, 0.7787, 0.4931], ["Dy", 0.1869, 0.1188, 0.398], ["Dy", 0.5307, 0.7303, 0.5829], ["O", 0.3276, 0.5032, 0.594], ["O", 0.74, 0.785, 0.5526], ["Dy", 0.6199, 0.0915, 0.5526], ["O", 0.903, 0.8529, 0.6474], ["Dy", 0.4419, 0.7678, 0.3411], ["Hf", 0.9774, 0.1787, 0.482], ["O", 0.6711, 0.3902, 0.3448], ["O", 0.0985, 0.6198, 0.5929], ["O", 0.0895, 0.8688, 0.3972], ["O", 0.484, 0.2309, 0.7981], ["O", 0.4166, 0.7659, 0.4193], ["O", 0.2232, 0.6131, 0.3347], ["O", 0.9724, 0.0457, 0.3486], ["Hf", 0.8682, 0.8644, 0.3899], ["Dy", 0.8571, 0.3522, 0.7879], ["O", 0.0983, 0.8708, 0.566], ["Dy", 0.8682, 0.9841, 0.5883], ["O", 0.035, 0.0626, 0.8477], ["O", 0.2564, 0.9573, 0.7735], ["O", 0.1811, 0.3053, 0.4378], ["O", 0.8946, 0.6208, 0.69], ["O", 0.6746, 0.5647, 0.8118], ["O", 0.0104, 0.2899, 0.7748], ["Dy", 0.4934, 0.0373, 0.7842], ["O", 0.2107, 0.1285, 0.6305], ["H", 0.2316, 0.1719, 0.291], ["H", 0.5841, 0.2947, 0.2173], ["H", 0.9222, 0.2234, 0.2092], ["H", 0.4567, 0.5667, 0.2817], ["H", 0.7429, 0.4065, 0.8776], ["H", 0.9796, 0.8968, 0.7671], ["H", 0.9688, 0.7697, 0.9211], ["H", 0.0084, 0.9834, 0.8702]]}, "definitions": "The barrier for holes is the channel's valence edge less the insulator's, and that for electrons is the insulator's conduction edge less the channel's. By our own rule, the glass's valence edge passes over one filled level for every 20 anions, which in oxides usually puts it 0.2 to 0.7 eV under the highest, and with nitrogen can put it further. Its conduction edge passes over up to as many empty levels that are spread over fewer than ten atoms.", "run_times": ["r²SCAN and HSE06 on the channel in our DFT code, 2 runs (3 to 12 atoms): 8 to 30 s each on 16 vCPUs (AMD EPYC, Intel Xeon).", "melt, quench and vibrations of the glass with PET-MAD, 6 runs (98 atoms): 1,525 to 2,389 s each on 4 vCPUs (AMD EPYC).", "r²SCAN relaxation of the glass in our DFT code, 6 runs (98 atoms): 122 to 829 s each on 16 vCPUs (AMD EPYC).", "levels of the glass in our DFT code, once with HSE06 and twice with dielectric-dependent PBE0, 6 runs (98 atoms): 315 to 816 s each on 16 vCPUs (AMD EPYC, Intel Xeon).", "melt and quench of the film with PET-MAD, 16 runs (118 atoms): 1,806 to 2,232 s each on 4 vCPUs (AMD EPYC).", "relaxation of the sheet on the film with PET-MAD and D3, 16 runs (154 atoms): 450 to 944 s each on 4 vCPUs (AMD EPYC).", "r²SCAN+rVV10 relaxation of the stack in our DFT code, 16 runs (154 atoms): 80 to 267 s each on 16 vCPUs (AMD EPYC, Intel Xeon)."]}